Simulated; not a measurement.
{"formula": "C11H10Cu2I2N2S", "space_group": "P-1", "property": "point defect", "of": {"defect": "O on N's site", "site": ["N", "2i", 0.1274, 0.4238, 0.3769]}, "method": {"name": "HSE06 supercell at one k-point, with the atoms held where r²SCAN+rVV10 left them after a search in PBEsol, and corrected for its size", "program": "VASP 6.6.1, with our DFT code for the band gap and the permittivities, and pydefect 0.10.1 for the correction"}, "notes": ["Only the nearest neighbours are listed, so longer bonds may be left out.", "The remaining notes are on the crystal's structure and ground state.", "r²SCAN binds monovalent Cu in halides too weakly against divalent Cu and the metal, by 0.3 to 0.5 eV for each Cu atom in our tests against measurement. So it makes the real CuCl, CuBr and CuI unstable, and halides with less Cu too stable.", "r²SCAN+rVV10 puts Cu's and Ag's filled d levels too high, so such a compound's gap is typically 0.6 to 1.1 eV too narrow, and can close."], "caution": "Some of these results are doubtful; see the notes after them.", "structure": {"cell": {"a": 7.62, "b": 8.358, "c": 11.757, "alpha": 93.45, "beta": 91.34, "gamma": 109.84}, "sites": [["N", "2i", 0.1274, 0.4238, 0.3769], ["N", "2i", 0.2003, 0.22, 0.1219], ["H", "2i", 0.0173, 0.297, 0.0259], ["H", "2i", 0.0209, 0.1927, 0.4487], ["H", "2i", 0.0929, 0.888, 0.2863], ["H", "2i", 0.1167, 0.3822, 0.7706], ["H", "2i", 0.2057, 0.6509, 0.2997], ["H", "2i", 0.2273, 0.1561, 0.7989], ["H", "2i", 0.2631, 0.9471, 0.9321], ["H", "2i", 0.3068, 0.856, 0.6078], ["H", "2i", 0.4131, 0.0735, 0.3179], ["H", "2i", 0.4937, 0.0875, 0.1757], ["Cu", "2i", 0.3916, 0.4476, 0.4122], ["Cu", "2i", 0.4302, 0.4095, 0.0804], ["C", "2i", 0.0155, 0.715, 0.5991], ["C", "2i", 0.0283, 0.2005, 0.0805], ["C", "2i", 0.0704, 0.9719, 0.2251], ["C", "2i", 0.0872, 0.541, 0.3181], ["C", "2i", 0.092, 0.4769, 0.7199], ["C", "2i", 0.1064, 0.0512, 0.8212], ["C", "2i", 0.1275, 0.9344, 0.8945], ["C", "2i", 0.1994, 0.7423, 0.6319], ["C", "2i", 0.2212, 0.1073, 0.1936], ["C", "2i", 0.239, 0.6212, 0.6943], ["C", "2i", 0.4156, 0.1348, 0.2383], ["S", "2i", 0.4671, 0.6352, 0.7374], ["I", "2i", 0.3738, 0.6939, 0.0658], ["I", "2i", 0.3974, 0.2275, 0.563]], "relaxed_in": "r²SCAN+rVV10", "starting_structure": "a measured one from the Crystallography Open Database"}, "values": {"host_band_gap_eV": 2.78, "stable_charges": [1, 0], "transition_levels": [{"charges": "+1/0", "above_valence_band_eV": 0.91, "below_conduction_band_eV": 1.86}]}, "ground_state": {"method": "r²SCAN+rVV10", "program": "our DFT code", "energy_above_hull_meV_per_atom": 224, "magnetic_order": "none"}, "notes_on_the_results": {"notes": ["Charges from +1 to −1 were calculated, in a supercell of 112 atoms whose images lie 9.2 Å apart. There, at one mean-value k-point, away from Γ, VASP relaxed nine defect structures with PBEsol, and then, with r²SCAN+rVV10, the best at each charge that the defect held. A relaxation stops, often at its first step in the second functional, once it is predicted to gain under 4 meV more in the first or 8 meV in the second, and that gain is counted. One that runs out of steps may have up to 50 meV left. The size correction (after Kumagai and Oba) uses a static permittivity of 3.7 to 5.1 by axis. Of two sites it is on the one that is lowest at a charge of +1, by 0.22 eV in PBEsol. Its other charges were started only there, and on another site its levels may differ.", "VASP then ran HSE06 on three of the defect's structures and on the perfect cell, with the atoms held. Those are the states that were stable in r²SCAN or might become so, and the hybrid hasn't tested any other charge. The valence-band top is the perfect cell's highest level, moved by r²SCAN's step from its k-point to the true top, and the gap of 2.8 eV is HSE06's by our DFT code. These values leave out spin–orbit coupling, which narrows the ground state's gap by 0.04 eV.", "As the Fermi level rises through the gap, the defect's charge goes from +1 to 0. (+1/0) lies 0.91 eV above the valence-band top and 1.86 eV below the conduction-band bottom. No negative state was found to be stable in the gap (though the crossing (0/−1) lies only 0.10 eV inside the conduction band).", "Counting from the valence-band top, the study from r²SCAN+rVV10's energies, in the same gap, has (+1/0) at 1.02 eV; (0/−1) at 2.70 eV. Not all of that study's levels are settled.", "At a charge of +1, it has 2 C at 1.35 Å, where N had 2 C at 1.34 Å. At a charge of 0, with one unpaired electron and 76% of the atoms' spin on three C and one O, it has 2 C at 1.39 Å, where N had 2 C at 1.34 Å.", "At a charge of +1, HSE06 leaves a force of 0.8 eV/Å, net of any in the perfect cell, on an atom, so that state might gain up to some tenths of an eV by relaxing.", "HSE06 often makes so wide a gap too narrow, by a few tenths of an eV or, in the widest, by over 2 eV, so levels may lie further from one edge or both than is given, and one just inside the true gap may be missed."], "on_the_method": {"known_error": "Twenty donors' levels were 0.13 eV from measured ones on average, but the eight deeper than 0.1 eV were 0.3 off and the worst 1.2."}}, "run_times": {"this_property": ["Our DFT code, r²SCAN single point, 2 runs (56 atoms): 11 s (18 k-points) and 24 s (60 k-points) on 16 vCPUs (AMD EPYC).", "Our DFT code, r²SCAN single point with band energies, 3 runs (56 atoms): from 30 s (18 k-points, bands at 64 k-points) to 48 s (32 k-points, bands at 4 k-points) on 16 vCPUs, summing to 1.8 min.", "Our DFT code, HSE06 single point with band energies (56 atoms, 18 k-points, bands at 3 k-points): 7.6 min on 32 vCPUs (Intel Xeon).", "Our DFT code, r²SCAN DFPT Γ-point phonons, permittivity and Born charges with their ground state (56 atoms, 24 k-points, further k-points of its own for the field's response): 13 min on 16 vCPUs (Intel Xeon).", "pydefect, finite-size charge corrections, 10 runs: 2 to 4 s each on 4 vCPUs, summing to 28 s.", "Its runs, timed or not, include those on the perfect crystal, and the semilocal search for the defect's structures."]}}